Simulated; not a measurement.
{"step": "Cu(CH3C(O)CHC(CH2)O)(P(CH3)3)* → Cu(P(CH3)3)* + CH3C(O)CHC(CH2)O*", "face": "η₂-CuAl(001)", "about": "Part of a network of reactions for the thermal atomic layer deposition of CuAl on itself. The slab was cut from the crystal at rev-vdW-DF2's lattice (a = 12.064, b = 4.085, c = 6.914 Å), and is 11.3 Å thick, with its lowest 70% of atoms held and Al and Cu outermost. That cell is monoclinic, with β = 124.9°. In rev-vdW-DF2 it had the lowest surface energy of 43 endings of 6 low-index faces that aren't polar, each in its smallest cell, at chemical potentials midway between those of the film's equilibria with its two neighbouring solids. In rev-vdW-DF2's tests of this slab with Cl, CO and an adatom, a finer k-mesh than the energies' moved an energy of adsorption by up to 0.02 eV (1.6%), a wider cell (where the site was the same) by 0.01 eV (1.1%), and more held layers by 0.05 eV (3.6%), where the percentages are of those energies' mean size. The film is taken to be this form of the crystal, though it may grow in another, or be amorphous.", "method": "Plane-wave PAW DFT in our DFT code. rev-vdW-DF2 made the structures and vibrations, from starts that learned potentials proposed, and r²SCAN+rVV10, optB88-vdW and RPBE are single points on those structures. optB88-vdW is close kin to rev-vdW-DF2, so their agreement shows little, and RPBE has no dispersion, so it binds large fragments too weakly. A star marks what is adsorbed. Each fragment is alone in its cell on a clean face, where a film that grows is crowded and rough. Energies are electronic, with no zero-point energy unless they say so. The slab is Al72Cu66, with its lowest 96 atoms held, in a cell of 1.48 nm² by 30 Å, with a dipole correction. Its k-mesh is 2×2 shifted for structures and 3×3 shifted for energies, which are extrapolated from a Gaussian smearing of 0.2 eV. Each energy had a search for lower electronic states. rev-vdW-DF2's also tested for a magnet, and the other methods have spin only where it found one. Wavenumbers are with the slab held still, so by the reduced mass the stretch of a bond to one of its atoms is too low, by up to about half where that atom is much the lighter. Reactants and products are each at their lowest found, and apart, from runs that aren't among those timed here. Atoms count as bonded within 1.22 times the sum of their covalent radii plus 0.1 Å, and hollows of different stacking aren't told apart.", "search": "The learned potential PET-MAD began 32 scans, and refined the lowest, which it also tried at 24 other places. Another learned potential climbed from 32 copies of the lowest tops. DFT tried 4 of the lowest paths, and a lower one may exist. Moves between sites and conformers are taken to be faster than the step. One calculator jumped between all these structures, which is the likely cause of any warning on its trajectory's energy.", "known_errors": ["Against 15 barriers of small molecules on Ru, Rh, Ir and NiAl, derived from measurements (three are those of functionals that match molecular beams, one of them RPBE), the mean absolute error was 0.41 eV (46% of the mean size) in rev-vdW-DF2, 0.50 (55%) in r²SCAN+rVV10, 0.35 (39%) in optB88-vdW and 0.16 (18%) in RPBE. On average rev-vdW-DF2 put the 7 from the gas 0.56 eV (77%) too low, the 5 splittings on the surface 0.29 eV (31%) too low and the 3 recombinations 0.28 eV (22%) too high. In rev-vdW-DF2, 29 differences between them of over 0.2 eV (0.87 on average) were 58% off, and 86% had the right sign. So rev-vdW-DF2 missed our pass mark (0.2 eV and 25%, with differences under 50% off and 85% right in sign). RPBE met it. Trends between faces are barely tested. No measured case had a halogen, a precursor or a large ligand, or was on Mo or a silicide.", "In all 26 whole reactions that were checked against tabulated enthalpies (of metal halides, carbonyls and RuO₄), all four methods put the way from the gaseous precursor to the film too far uphill, by a mean 1.6 to 1.9 eV a molecule (47% to 57% of the mean size). Their spread doesn't show this error, and how it's shared among the steps is unknown.", "A random 162 steps were searched again on PET-MAD alone, about three times as hard and from another seed. In rev-vdW-DF2 its top was over 0.1 eV lower (about 14% of a typical barrier) in 24, and that much higher in 11. Only 10 of the lower ones were converged saddles that lead to the products, and those were at most 0.5 eV lower.", "As a test of the program alone, VASP made r²SCAN+rVV10 single points on the same structures for 1099 steps of smaller fragments without spin. Its barriers differed from our DFT code's by a mean 0.004 eV (0.6% of their mean size), and by at most 0.03."], "outcome": "The top is a saddle that was converged on DFT's forces, with a negative curvature along its mode. DFT relaxations from its two sides gave the structures before and after it. Those could stop at 0.05 eV/Å, so either may be a shelf and no true minimum. The Cu–O distance is already 2.51 Å in the minimum before this saddle, as such a bond is stretched in the reactant too.", "top_above_the_reactants_eV": {"rev-vdW-DF2": 0.14, "r²SCAN+rVV10": 0.2, "optB88-vdW": 0.12, "RPBE": 0.0, "range": "0.20 eV, 174% of their mean size (0.08 eV without RPBE)"}, "reaction_energy_eV": {"rev-vdW-DF2": -0.34, "r²SCAN+rVV10": -0.23, "optB88-vdW": -0.32, "RPBE": -0.69, "range": "0.46 eV, 116% of their mean size (0.11 eV without RPBE)", "signs": "agree"}, "rates": {"about": "By transition-state theory, at kT/h over the highest in free energy of the top and the two sides, with no tunnelling, diffusion or count of equivalent paths. Where two fragments meet, a constant is per site, and is to be multiplied by both coverages. The adsorbate's atoms vibrate harmonically on a rigid slab, with imaginary modes and those under 50 cm⁻¹ raised to that, which understates the entropy of what is loosely bound.", "°C": [200, 300, 400], "forward": {"rev-vdW-DF2_zero_point_change_to_the_top_eV": 0.0, "rev-vdW-DF2_prefactor_over_the_top_at_300_°C_per_s": "2.1e+12", "log10_rate_constant_per_s": {"rev-vdW-DF2": [10.8, 11.1, 11.3], "r²SCAN+rVV10": [10.1, 10.5, 10.8], "optB88-vdW": [11.0, 11.3, 11.4], "RPBE": [12.2, 12.3, 12.3], "range": [2.1, 1.8, 1.5], "range_without_RPBE": [0.9, 0.8, 0.6]}}, "backward": {"rev-vdW-DF2_zero_point_change_to_the_top_eV": 0.0, "rev-vdW-DF2_prefactor_over_the_top_at_300_°C_per_s": "1.2e+12", "log10_rate_constant_per_s": {"rev-vdW-DF2": [7.1, 8.0, 8.6], "r²SCAN+rVV10": [7.5, 8.3, 8.9], "optB88-vdW": [7.4, 8.2, 8.8], "RPBE": [4.8, 6.0, 6.9], "range": [2.7, 2.3, 2.0], "range_without_RPBE": [0.4, 0.3, 0.3]}}}, "in_rev-vdW-DF2": {"apart": {"Cu(CH3C(O)CHC(CH2)O)(P(CH3)3)*": "Cu to 3 Al and 2 Cu; C to 1 Al; O to 1 Al (×2)", "Cu(P(CH3)3)*": "Cu to 3 Al and 2 Cu", "CH3C(O)CHC(CH2)O*": "C to 1 Al; O to 1 Al (×2)"}, "along_the_path": {"before": {"eV_against_the_top_on_the_structures_mesh": -0.14, "parting_Cu1–O14_Å": 2.51, "bonded": "Cu to 3 Al and 2 Cu; C to 1 Al; O to 1 Al (×2)"}, "top": {"eV_against_the_top_on_the_structures_mesh": 0.0, "parting_Cu1–O14_Å": 3.28, "bonded": "Cu to 2 Al and 2 Cu; C to 1 Al; O to 1 Al (×2)"}, "after": {"eV_against_the_top_on_the_structures_mesh": -0.47, "parting_Cu1–O14_Å": 4.37, "bonded": "Cu to 3 Al and 2 Cu; C to 1 Al; O to 1 Al (×2)"}}, "at_the_top": {"bonds_to_the_slab_Å": {"Cu1–Al(s)": [2.38, 2.39], "Cu1–Cu(s)": [2.57, 2.58], "C2–Al(s)": [2.14], "O6–Al(s)": [1.82], "O14–Al(s)": [1.82]}, "own_bonds_Å": {"C2–C5": 1.43, "C5–O6": 1.31, "C5–C7": 1.43, "C7–C9": 1.38, "C9–C10": 1.5, "C9–O14": 1.32, "Cu1–P19": 2.2, "C15–P19": 1.83, "P19–C20": 1.83, "P19–C24": 1.83}, "bader_charge_e": -2.03, "bader_charges_e": {"Cu1": -0.47, "C2": -0.49, "C5": 0.69, "O6": -1.35, "C7": -0.05, "C9": 0.67, "C10": 0.02, "O14": -1.35, "C15": -0.53, "P19": 1.57, "C20": -0.53, "C24": -0.54}, "work_function_eV": {"clean": 4.1, "with_it": 3.23}, "d_band_centre_of_the_bonded_atoms_when_clean_eV": -3.82, "largest_move_of_a_slab_atom_Å": 0.44, "wavenumbers_cm-1": "48i 37 46 63 82 85 98 109 127 129 148 162 178 183 188 211 217 219 227 247 253 281 324 344 347 392 465 503 557 640 648 683 712 714 721 762 771 825 827 856 921 931 933 939 955 1008 1016 1024 1170 1260 1266 1267 1287 1343 1358 1392 1402 1403 1406 1410 1413 1414 1416 1428 1445 1543 2925 2935 2938 2939 2977 2981 3017 3019 3023 3033 3040 3041 3057 3063 3096", "structure_Å": "Cu1 0.00 0.00 1.04; C2 1.78 -6.97 2.13; H3 2.84 -7.21 1.99; H4 1.23 -7.67 2.77; C5 1.49 -5.59 2.35; O6 2.24 -4.65 1.84; C7 0.30 -5.22 3.07; H8 -0.10 -5.97 3.76; C9 -0.40 -4.04 2.94; C10 -1.56 -3.74 3.83; H11 -2.45 -3.51 3.21; H12 -1.79 -4.56 4.52; H13 -1.35 -2.83 4.43; O14 -0.15 -3.13 2.02; C15 1.09 -0.75 4.16; H16 2.13 -0.56 3.85; H17 0.86 -1.79 3.92; H18 0.99 -0.57 5.24; P19 -0.01 0.37 3.21; C20 -1.63 0.25 4.04; H21 -1.54 0.38 5.13; H22 -2.29 1.04 3.63; H23 -2.09 -0.72 3.82; C24 0.59 2.03 3.71; H25 1.58 2.21 3.27; H26 -0.10 2.80 3.34; H27 0.65 2.10 4.81; Cu(s) -0.34 -1.26 -1.19; Cu(s) 0.51 1.20 -1.18; Al(s) -1.94 0.47 -0.27; Al(s) 2.06 -0.54 -0.04; Al(s) 0.98 -7.24 0.16; Al(s) 3.10 -4.42 0.25; Al(s) -0.30 -3.36 0.22"}}, "notes": ["Whatever has over nine atoms other than H is in a wider cell than the rest. Each energy is taken against its own cell's clean slab."], "doubts": ["Some of these results are doubtful; see the notes after them."], "notes_on_the_results": {"doubts": ["Cu(CH3C(O)CHC(CH2)O)(P(CH3)3)* is 0.21 eV higher in rev-vdW-DF2 in the lowest pose found with no bond past the usual limit."]}, "run_times": ["a search for a fragment's poses with the learned potential PET-MAD (165 atoms): 1,693 s on 16 vCPUs (AMD EPYC).", "a search for a step's saddles with the learned potential PET-MAD (165 atoms): 2,203 s on 16 vCPUs (AMD EPYC).", "rev-vdW-DF2 search for a saddle and its ends in our DFT code, with the learned potential PET-MAD choosing the steps, 6 runs (165 atoms): 466 to 1,870 s each on 16 vCPUs (AMD EPYC, Intel Xeon).", "rev-vdW-DF2 relaxation of a slab in our DFT code (138 atoms): 83 s on 16 vCPUs (AMD EPYC).", "rev-vdW-DF2 single point on a slab in our DFT code, with a search for lower electronic states, 3 runs (138 to 165 atoms): 58 to 892 s each on 16 vCPUs (AMD EPYC, Intel Xeon).", "r²SCAN+rVV10 single point on a slab in our DFT code, with a search for lower electronic states, 2 runs (138 to 165 atoms): 311 to 321 s each on 16 vCPUs (AMD EPYC).", "optB88-vdW single point on a slab in our DFT code, with a search for lower electronic states, 2 runs (138 to 165 atoms): 149 to 238 s each on 16 vCPUs (AMD EPYC, Intel Xeon).", "RPBE single point on a slab in our DFT code, with a search for lower electronic states, 2 runs (138 to 165 atoms): 87 to 166 s each on 16 vCPUs (AMD EPYC, Intel Xeon).", "searches for saddles and their ends with a learned potential, and not DFT (165 atoms): 41 s on one shared H100.", "rev-vdW-DF2 force constants of an adsorbate by finite differences in our DFT code, 5 runs (165 atoms): 1,422 to 2,228 s each on 16 vCPUs (AMD EPYC, Intel Xeon)."]}